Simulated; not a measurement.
{"formula": "Ca6Ag3N", "space_group": "P2_1/c", "property": "electric field gradients and quadrupole couplings", "method": {"name": "r²SCAN", "program": "dft", "known_error": "In our tests on 74 crystals, 83 quadrupole couplings of various elements lay typically 10% from the measured ones, and within 25% four times in five, though small ones can be far off."}, "notes": ["The gradients are for atoms at rest. Vzz is the tensor's principal value of largest size. A coupling is the size of eQVzz/h, for the isotope's tabulated quadrupole moment Q (Stone, IAEA, INDC(NDS)-0833, 2021). A site's number counts its element's sites in the structure's order."], "caution": "Some of these results are doubtful; see the notes after them.", "values": {"sites": {"Ca1": {"Vzz_1e21_V_per_m2": -4.09, "asymmetry": 0.15, "isotope": "43Ca", "quadrupole_coupling_size_MHz": 4.04, "highest_NQR_line_MHz": 0.863}, "Ca2": {"Vzz_1e21_V_per_m2": -4.48, "asymmetry": 0.2, "isotope": "43Ca", "quadrupole_coupling_size_MHz": 4.42, "highest_NQR_line_MHz": 0.944}, "Ca3": {"Vzz_1e21_V_per_m2": -4.72, "asymmetry": 0.34, "isotope": "43Ca", "quadrupole_coupling_size_MHz": 4.66, "highest_NQR_line_MHz": 0.987}, "Ag1": {"Vzz_1e21_V_per_m2": -2.65, "asymmetry": 0.28}, "Ag2": {"Vzz_1e21_V_per_m2": 2.33, "asymmetry": 0.54}, "N": {"Vzz_1e21_V_per_m2": -0.83, "asymmetry": 0.88, "Vzz_axis": "at 13° to its shortest bond (to Ca)", "isotope": "14N", "quadrupole_coupling_size_MHz": 0.41, "highest_NQR_line_MHz": 0.397}}}, "structure": {"cell": {"a": 6.942, "b": 7.729, "c": 11.767, "beta": 121.44}, "sites": [["Ca", "4e", 0.1567, 0.1597, 0.4505], ["Ca", "4e", 0.2958, 0.7174, 0.4414], ["Ca", "4e", 0.4008, 0.0358, 0.2723], ["Ag", "2a", 0, 0, 0], ["Ag", "4e", 0.1971, 0.0972, 0.7461], ["N", "2d", 0.5, 0, 0.5]], "relaxed_in": "r²SCAN", "starting_structure": "a calculated one from the Alexandria database"}, "ground_state": {"method": "r²SCAN", "program": "dft", "energy_above_hull_meV_per_atom": 68, "magnetic_order": "none"}, "notes_on_the_results": {"notes": ["By Löwdin's projections, N's p orbital along the axis of Vzz holds 1.48 electrons, and the two across it 1.46 each on average. These counts move charge from anions to cations, so they compare only between sites with like neighbours, and to about 0.03 electron. In our tests an imbalance of under 0.2 electron followed the gradient poorly.", "At Ca1, Ca2, Ca3, Ag1 and Ag2, a coarser mesh of k-points may change the gradient by up to a quarter, or by 0.04 × 10²¹ V/m² where it is small.", "Where the asymmetry is near 1, Vzz's sign and axis say little."]}, "run_times": {"this_property": ["r²SCAN single point with electric field gradients, 2 runs (20 atoms): 40 s (168 k-points) and 85 s (350 k-points) on 16 vCPUs (Intel Xeon).", "r²SCAN single point (20 atoms, 168 k-points): 50 s on 16 vCPUs (Intel Xeon).", "Together these used 47 vCPU-minutes."]}}